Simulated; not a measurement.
{"formula": "CaCoTeO5", "space_group": "C2/c", "property": "dielectric response", "method": {"name": "r²SCAN+U (U = 2.3 eV on Co) finite displacements for the vibrations and the Born charges, by forces and Berry phases, and HSE06 perturbation theory for the electronic permittivity, at 0 K, in its magnetic order", "program": "dft", "known_error": "In our tests of this method on magnetic insulators in which HSE06 gave a value, most of them with a U, the electronic permittivity was typically 5% from the measured one (12 crystals, whose mean errors reached 10%), and the static one typically 7% (15, many measured at room temperature, whose mean errors reached 21%)."}, "notes": ["Perturbation theory here doesn't take r²SCAN with spin, so the electronic permittivity is HSE06's, on the same structure.", "The indices and the reflectance, at normal incidence, hold well below the gap and above the vibrations, and the polarisability is by Clausius and Mossotti's relation. A single permittivity is a mean over directions, and the single index and the reflectance follow from the mean electronic permittivity. The principal indices are listed lowest first, and the birefringence is their spread.", "Tensors have x along a and y in the plane of a and b, and a Born tensor is that of the atom at its site's listed position, with a row for each direction of the field. An element's sites are numbered in the structure's order.", "The listed frequencies are harmonic, at Γ and transverse, with each degenerate set given once. Stability away from Γ wasn't calculated.", "The values leave out spin–orbit coupling.", "The remaining notes are on the crystal's structure and ground state.", "In our tests on oxides, the gap in r²SCAN with a U missed measured ones by 0.5 eV on average, and was about as often too wide as too narrow.", "r²SCAN+U can choose the wrong magnetic order, or give one to a crystal that really has none."], "caution": "Some of these results are doubtful; see the notes after them.", "values": {"static_permittivity": 11.8, "electronic_permittivity": 3.58, "ionic_permittivity": 8.19, "refractive_index": 1.89, "principal_refractive_indices": [1.861, 1.901, 1.916], "birefringence": 0.055, "reflectance_below_the_gap": 0.095, "electronic_polarisability_Å3_per_formula_unit": 11.5, "static_permittivity_tensor": [[10.2, 0, -1.8], [0, 9.21, 0], [-1.8, 0, 15.9]], "electronic_permittivity_tensor": [[3.51, 0, 0.07], [0, 3.67, 0], [0.07, 0, 3.57]], "born_charges_e": [{"site": "Ca", "mean": 2.52, "tensor": [[2.55, 0, 0.3], [0, 2.72, 0], [0.28, 0, 2.3]]}, {"site": "Co", "mean": 2.13, "tensor": [[1.82, 0, 0.24], [0, 2.49, 0], [-0.15, 0, 2.08]]}, {"site": "Te", "mean": 5.28, "tensor": [[5.05, -0.08, -0.62], [0.32, 4.83, -0.04], [-0.02, 0.39, 5.95]]}, {"site": "O1", "mean": -2.19, "tensor": [[-1.66, 0, 0.92], [0, -1.69, 0], [0.92, 0, -3.23]]}, {"site": "O2", "mean": -1.94, "tensor": [[-1.7, 0.16, 0.11], [0.07, -2.27, -0.39], [0.02, -0.43, -1.85]]}, {"site": "O3", "mean": -1.93, "tensor": [[-2.18, -0.32, -0.52], [-0.45, -1.91, -0.2], [-0.53, -0.2, -1.7]]}], "infrared_active_frequencies_cm-1": [94, 118, 139, 174, 180, 205, 225, 231, 250, 266, 287, 310, 346, 405, 409, 437, 457, 458, 471, 631, 666, 685, 736, 768], "permittivity_that_each_adds": [1.86, 0.01, 0.06, 0.07, 0.27, 0.28, 0.87, 0.23, 0.32, 2.06, 0.02, 0.09, 0.17, 0.22, 0.01, 0.09, 0.46, 0.05, 0.27, 0.26, 0.24, 0.21, 0.08, 0.0], "other_optical_frequencies_cm-1": [5, 106, 107, 144, 181, 189, 221, 240, 266, 302, 366, 387, 410, 454, 492, 507, 622, 646, 656, 758, 788], "highest_polar_longitudinal_frequency_cm-1": 796}, "structure": {"cell": {"a": 6.667, "b": 9.292, "c": 7.41, "beta": 114.43}, "sites": [["Ca", "4e", 0, 0.33, 0.25], ["Co", "4e", 0, 0.6884, 0.25], ["Te", "4a", 0, 0, 0], ["O", "4e", 0, 0.0708, 0.25], ["O", "8f", 0.097, 0.193, 0.5868], ["O", "8f", 0.198, 0.4559, 0.9195]], "relaxed_in": "r²SCAN+U (U = 2.3 eV on Co)", "starting_structure": "a calculated one from the Alexandria database"}, "ground_state": {"method": "r²SCAN+U", "program": "dft", "energy_above_hull_meV_per_atom": 16, "magnetic_order": "antiferromagnetic"}, "notes_on_the_results": {"notes": ["Of the 8.19 that the ions add to the mean permittivity, 2.06 comes from the vibration at 266 cm⁻¹ (kinetic energy 76% O and 21% Te), 1.86 from that at 94 cm⁻¹ (74% Ca and 18% Te) and 0.87 from that at 225 cm⁻¹ (58% Ca, 26% O and 10% Te). The polar vibrations' mean frequency, weighted by what each adds and taken over inverse squares, is 166 cm⁻¹.", "The lowest optical vibration's kinetic energy is 64% O and 33% Ca, and the highest one's 98% O.", "The lowest frequency is too near zero to tell whether the crystal would distort, since for such a vibration a real one under 20 cm⁻¹ can't be told from an imaginary one.", "The structure's symmetry forbids piezoelectricity.", "For comparison, the crystal was relaxed again and calculated wholly in PBEsol, with a U of 3.32 eV on Co. Its volume there is 0.1% larger. Its gap on the k-mesh is then 1.35 eV. That gives a mean electronic permittivity of 4.40 and a static one of 13.1, with the lowest vibration at 11 cm⁻¹. That relaxation, and any run in PBEsol with phonons or Berry phases, count in this record's times, but not in its values."]}, "run_times": {"this_property": ["r²SCAN+U finite-difference Γ-point phonons with their ground state (32 atoms, 40 k-points, spin-polarised): 20 min on 16 vCPUs (Intel Xeon).", "r²SCAN+U single point with Berry-phase polarisation, 25 runs (32 atoms, 80 k-points, spin-polarised): 31 s to 3.1 min each on 16 vCPUs, summing to 40 min.", "HSE06 single point (32 atoms, 12 k-points, spin-polarised): 6.3 min on 16 vCPUs (Intel Xeon).", "HSE06 DFPT permittivity and Born charges with their ground state (32 atoms, 12 k-points, further k-points of its own for the field's response, spin-polarised): 4.9 min on 32 vCPUs (AMD EPYC).", "PBEsol+U single point, 2 runs (32 atoms, 24 k-points, spin-polarised): 25 s each on 4 vCPUs (AMD EPYC).", "PBEsol+U single point (32 atoms, 96 k-points, spin-polarised): 30 s on 16 vCPUs (AMD EPYC).", "PBEsol+U search for the lowest filling of the orbitals (32 atoms, 8 k-points, spin-polarised, light settings): 93 s on 4 vCPUs (AMD EPYC).", "PBEsol+U relaxation (32 atoms, 24 k-points, spin-polarised, 7 steps): 22 s on 16 vCPUs (AMD EPYC).", "PBEsol+U single point with band energies, 2 runs (32 atoms, 96 k-points, spin-polarised): 25 s (bands at 11 k-points) and 48 s (bands at 70 k-points) on 16 vCPUs (AMD EPYC).", "PBEsol+U DFPT Γ-point phonons, permittivity and Born charges with their ground state (32 atoms, 60 k-points, further k-points of its own for the field's response, spin-polarised): 16 min on 16 vCPUs (Intel Xeon).", "Together these used 25 vCPU-hours."]}}